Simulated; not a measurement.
{"material": "amorphous Si₅₁La₃₄B₁₅ oxide", "nominal_atomic_percent": {"B": 5.44, "La": 12.34, "O": 63.7, "Si": 18.51}, "how_its_cells_were_made": "The learned potential PET-MAD-S 1.6 cooled 6 melts of about 101 atoms (starting temperature 4100 to 4500 K) at 110 to 120 K/ps, with its pressure corrected to DFT's, to 45% of their starting temperature, and then to 300 K in a few ps. VASP, in r²SCAN+rVV10 without spin, then relaxed each glass's atoms and volume at 0 K. Springs kept the hot anions from pairing. So fast a quench leaves more disorder than a real glass has, and the composition may really crystallise or unmix.", "cell": "Number 2 of 6. One cell's values scatter about the glass's.", "atoms_in_the_cell": {"B": 5, "La": 13, "O": 65, "Si": 19}, "structure": {"method": "A learned potential's quench, last relaxed in r²SCAN+rVV10 by our DFT code.", "cubic_cell_side_angstrom": 11.111, "positions_angstrom": {"B": [[2.63, 4.76, 7.7], [6.32, 5.85, 5.36], [8.19, 7.45, 5.59], [4.8, 3.49, 8.03], [0.93, 0.22, 6.71]], "La": [[4.05, 10.34, 0.84], [1.4, 4.05, 0.37], [8.0, 4.35, 7.5], [4.62, 7.33, 8.27], [2.56, 2.52, 4.91], [7.49, 0.88, 1.48], [2.26, 9.39, 4.11], [3.94, 0.11, 8.0], [10.9, 6.3, 3.64], [10.17, 10.17, 9.54], [6.74, 8.52, 2.74], [9.8, 10.0, 5.47], [0.44, 3.01, 7.81]], "O": [[5.13, 6.52, 6.03], [9.0, 7.72, 2.4], [4.91, 5.97, 10.47], [0.32, 6.16, 10.04], [2.18, 4.06, 6.5], [5.26, 1.41, 0.79], [9.25, 4.7, 4.3], [9.49, 7.6, 5.47], [1.38, 7.59, 5.41], [11.0, 3.02, 10.1], [9.12, 2.29, 3.1], [0.29, 7.71, 7.81], [6.06, 6.37, 3.97], [11.1, 3.47, 2.04], [4.65, 7.88, 1.31], [3.39, 6.61, 3.86], [8.78, 4.44, 10.17], [1.91, 1.13, 7.03], [2.51, 6.28, 7.54], [10.91, 0.11, 7.48], [4.34, 4.11, 3.65], [8.62, 10.16, 3.19], [2.7, 7.16, 10.76], [3.42, 0.98, 10.16], [5.4, 2.01, 4.5], [7.31, 8.54, 5.34], [1.81, 4.61, 3.47], [0.32, 2.26, 4.51], [5.92, 3.69, 8.95], [0.07, 0.79, 2.39], [0.6, 8.71, 10.49], [9.09, 2.54, 8.47], [0.47, 0.34, 10.8], [6.37, 11.0, 5.54], [0.98, 10.61, 5.55], [8.73, 4.74, 1.75], [3.52, 5.44, 1.52], [4.68, 8.71, 4.33], [2.76, 8.8, 7.42], [1.94, 4.27, 8.86], [6.53, 4.23, 0.37], [4.06, 3.54, 10.7], [10.24, 9.89, 1.16], [4.12, 4.66, 7.91], [10.18, 5.26, 7.81], [5.61, 10.87, 3.0], [11.0, 8.94, 3.52], [0.81, 6.68, 1.41], [4.61, 2.31, 7.45], [6.55, 9.79, 0.81], [3.7, 0.18, 4.91], [9.3, 7.44, 9.16], [6.96, 3.54, 3.11], [7.89, 10.83, 10.08], [7.58, 6.25, 5.89], [7.01, 6.12, 8.6], [8.22, 10.02, 7.19], [5.1, 10.08, 9.83], [1.87, 10.17, 1.75], [7.78, 6.54, 0.07], [5.54, 9.29, 7.3], [6.89, 8.38, 9.63], [8.74, 2.07, 0.12], [6.23, 4.39, 5.48], [2.73, 2.24, 1.31]], "Si": [[10.81, 2.24, 3.02], [1.03, 7.3, 11.05], [3.88, 2.03, 0.2], [7.79, 7.07, 9.63], [7.98, 4.96, 0.37], [5.77, 3.52, 4.17], [6.83, 9.71, 6.46], [8.58, 3.86, 3.13], [3.22, 5.18, 3.11], [10.62, 6.55, 8.67], [9.4, 2.88, 10.04], [6.65, 9.85, 10.28], [5.24, 0.35, 4.45], [9.74, 9.15, 2.51], [1.72, 7.61, 6.99], [3.96, 6.68, 0.55], [5.38, 4.38, 10.35], [4.71, 7.16, 4.58], [0.5, 10.89, 1.18]]}}, "density": {"method": "The volume that VASP's r²SCAN+rVV10 gave after the learned potential's quench.", "known_error": "It was 4% from the measured density (root mean square) in 45 oxide glasses and dense films.", "g_per_cm3": 4.16}, "thermal_conductivity": {"method": "Calculated by the harmonic theory of Allen and Feldman, in r²SCAN+rVV10 without spin, by our plane-wave PAW DFT code. That relaxed the cell's atoms again at its volume, to 0.003 eV/Å, and found its force constants by perturbation theory, at 500 eV and Γ. They were interpolated to 4×4×4 wavevectors, with the long-ranged forces of the Born charges. A mode's diffusivity sums its couplings to the others by the heat flux, and we gave that sum's delta function a Gaussian's standard deviation of 1.3 meV, which is four spacings of the lower half of the modes. The modes have Bose–Einstein statistics, and the structure is frozen at every temperature. Anharmonicity, the long free paths of sound waves, any electrons' heat and a film's interfaces are left out.", "known_error": "It usually reads low, and it failed its check on films. For about 55 bulk oxide glasses at room temperature, it gave a median 0.8 of the measured value, and 0.65 to 1.1 for eight in ten. About a quarter of those were measured as diffusivities, which we multiplied by our own heat capacities. For 19 oxide and nitride films the median was 0.8 too, but that range was 0.5 to 1.6, and it predicted the changes between one laboratory's films no better than assuming none. In–Zn and In–Ga–Zn oxides read 0.45 to 0.75, and no oxide of Hf or Zr could be checked. Other temperatures are nearly unchecked, and the cold values can be much lower still, as Si₃N₄'s was at 100 K.", "cautions": ["Some of these results are doubtful; see the notes after them."], "at_300_k_w_per_m_k": 0.664, "along_x_y_and_z_at_300_k_w_per_m_k": [0.731, 0.719, 0.541], "by_temperature_w_per_m_k": {"100 K": 0.379, "150 K": 0.495, "200 K": 0.571, "250 K": 0.624, "300 K": 0.664, "400 K": 0.718, "500 K": 0.751, "600 K": 0.773}, "notes_on_the_results": {"cautions": ["In this cell, some interpolated modes away from Γ are imaginary, and are left out."]}}, "dielectric_response": {"method": "Perturbation theory in r²SCAN+rVV10 by our DFT code, on a shifted 2×2×2 mesh, with the ions' part from the harmonic modes at Γ. One soft mode can dominate that part in a cell.", "known_error": "These weren't themselves checked against measurements. In 356 oxide cells both constants were a median 2% above those of a method in VASP, whose static constant erred by about 25% against measured oxides. That one was 1.6 to 1.8 times too high for five of nine films with much La or Zr, and only 0.4 to 0.6 of the four highest measured constants, those of Nb₂O₅, SrTa₂O₆, LaLuO₃ and a bismuth borate.", "electronic_dielectric_constant": 3.07, "static_dielectric_constant": 12.2, "mean_born_charges_e": {"B": 2.31, "La": 4.01, "O": -1.93, "Si": 3.24}}, "run_times": ["r²SCAN+rVV10 relaxation, perturbation theory with a field and Allen–Feldman sums in our DFT code (102 atoms): 600 s on 16 vCPUs (AMD EPYC)."]}